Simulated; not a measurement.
{"property": "core-level binding energies and their shifts (XPS)", "surface": "Ru(0001), with a full layer of H in fcc hollows", "species": "NEt3 (triethylamine), after a reaction on the surface. It has become C6H16N (with H from the slab, with no bond to the surface). Within the slab 3 Ru–H bonds opened.", "structure_from": "r²SCAN+rVV10 in our DFT code relaxed it, after a search with a learned potential. That search was for the whole adsorbate and met this product on the way, so other products may lie lower, and the barrier to it wasn't calculated. In that functional it lies at -0.82 eV from the clean slab and the free adsorbate.", "series": ["Core levels of the products of the adsorption of NEt3 on Ru(0001), changing how the surface is ended"], "slab": "The slab was cut from the bulk crystal, with 4 atomic layers. The lowest 2 are held at the bulk's places. Here its cell has 64 Ru, 31 H, 6 C and N in all, on 1.01 nm², which makes 0.99 of the added species per nm².", "definition": "A binding energy is the energy that takes one electron out of that atom's core shell, with the other electrons relaxed and the nuclei held, as in the main line of an X-ray photoelectron spectrum (XPS). It counts from the Fermi level. For a shift from a gas, the clean face's work function is added. A shift is this line less the other, so that a positive one is a higher binding energy. Its initial-state part is the change in the depth of the shell's Kohn–Sham level without a hole, and its final-state part is the rest, which is negative where the hole is better screened. Satellites, multiplets and vibrations are left out.", "method": "Plane-wave PAW DFT in VASP 6.6.1, in r²SCAN, RPBE and PBEsol, all on that one structure, with a cutoff of 450 eV, real-space projectors, Gaussian smearing of 0.15 eV, a shifted 3×3 mesh, and the Coulomb kernel cut off across the vacuum. The PAW files are Ru, H, C and N_GW. Each energy is the difference of two self-consistent total energies, with and without the hole (ΔSCF). The hole is spherical and has no spin, and the rest of the core is frozen. The runs have no spin. The electron goes to the Fermi level. Our own classical correction, for a charge and its mirror image with the calculated dipole, takes out the repulsion of the hole's periodic images. Charges are Bader's, from critic2, and count the hole's own. They're only a rough guide to a shift, since a hole makes its atom's basin swell, and the border between two atoms of one element moves easily. So a species' gain of Bader electrons overstates what the hole draws from the slab, most of all where its atom is bonded to the surface. A bond here is a distance within about 0.4 Å of the sum of two covalent radii.", "scale": "The calculation gives only differences, so each functional is made to match one measured line of each element, which no shift depends on: N 1s at 405.52 eV in NH3 gas (as given by Jana and Herbert, 2023); C 1s at 290.84 eV in CH4 gas (as given by Wang and Chong, 2025); Ru 3d5/2 at 280 eV from the Fermi level in ruthenium (as given by the X-Ray Data Booklet).", "known_errors": "Our lab check was on faces of metals, clean and with atoms or small molecules. r²SCAN missed 19 measured shifts of the substrate's own top atoms by 0.07 eV on average, or 20% of their mean size (RPBE by 0.06 eV and PBEsol by 0.06 eV), and by 0.1 at most, and had the right sign in 15 of the 15 of 0.2 eV or more. It missed 34 binding energies by 0.20 eV on average, or 0.05% (RPBE by 0.26 eV and PBEsol by 0.27 eV), and by 0.7 at most. In a change of those from one species or surface to another it missed by 0.29 eV, or 23% of the changes' mean size. That met our own marks. It had no case like this one, with such a species on this sort of substrate, so these values' errors may be larger. On the molecules by which we chose the PAW files, r²SCAN's shifts differed on average from those of all-electron PySCF, whose whole core relaxes, by 0.04 eV for N (1%; 8 molecules; 0.02 eV in the final-state part alone), 0.05 eV for C (1%; 10 molecules; 0.03 eV in the final-state part alone) and 0.34 eV for Ru (5%; 3 molecules; 0.07 eV in the final-state part alone). In tests on Al, Cu or Ru, a line moved by 0.02 eV on average and 0.07 at most with the holes twice as far apart, at the same coverage (6 holes, in PBEsol); by 0.01 eV on average and 0.02 at most with a finer k-mesh (6 holes, in PBEsol); by 0.04 eV on average and 0.14 at most with a cutoff of 600 eV and exact projectors (6 holes, in r²SCAN). At the top of a tall species the holes' distance moved one by 0.11 eV. No thicker slab of a metal was tested. No shift of a surface species from a free molecule was checked against measurements, and such a one also has the error of the face's vacuum level. The lines are for this coverage, and include the field of the species in the other cells. In three PBEsol tests outside metals, a quarter of the coverage moved a line by 0.14 to 0.37 eV, or 14 to 27% of the species' change to the vacuum level. A line also depends on its structure: bonds 0.02 Å shorter moved one molecule's Hf 4f by 0.22 eV.", "substrate": {"about": "Its own lines are of a hole in a supercell of 96 atoms of the bulk crystal, at the slab's calculated lattice. The scales' crystals have lattices of their own, so even a pure metal's line can differ a little from the one that sets its scale.", "binding_energy_eV": {"Ru 3d5/2": {"r²SCAN": 279.99, "RPBE": 280.0, "PBEsol": 279.99}}, "clean_face's_work_function_eV": {"r²SCAN": 5.0, "RPBE": 4.84, "PBEsol": 5.03}, "work_function_with_the_species_in_r²SCAN_eV": 2.47}, "lines": [{"line": "N 1s", "atom": "N1", "which_is": "N in C6H16N (which has no bond to the surface), bonded to H and 3 C", "atoms_like_it_with_itself": 1, "bond_lengths_ang": {"H": [1.05], "C": [1.51, 1.51, 1.51]}, "height_over_the_clean_face's_outermost_heavy_atom_ang": 3.5, "doubt": "With a hole in every cell the work function is under 2 eV, so the species probably draws too many electrons. In one such test, putting the holes twice as far apart cut those by 30%, and the line by 0.11 eV. The hole draws much of an electron from the slab, although its species has no bond to the surface. That state may be weak in a spectrum, whose main line would then lie higher.", "binding_energy_eV": {"r²SCAN": 402.77, "RPBE": 402.82, "PBEsol": 402.72}, "shifts": [{"from": "free NEt3's N bonded to 3 C", "eV": {"r²SCAN": 3.61, "RPBE": 3.51, "PBEsol": 3.41}, "initial-state_part_in_r²SCAN_eV": 5.43, "final-state_part_in_r²SCAN_eV": -1.82}], "in_r²SCAN": {"bader_charge_without_and_with_the_hole_e": [-1.1, -1.16], "species'_gain_of_bader_electrons_with_the_hole": 0.44, "correction_for_the_hole's_images_already_included_eV": -0.11}}, {"line": "C 1s", "atom": "C2", "which_is": "C in C6H16N (which has no bond to the surface), bonded to 2 H, N and C", "atoms_like_it_with_itself": 3, "bond_lengths_ang": {"H": [1.09, 1.09], "N": [1.51], "C": [1.51]}, "height_over_the_clean_face's_outermost_heavy_atom_ang": 4.0, "doubt": "With a hole in every cell the work function is under 2 eV, so the species probably draws too many electrons. In one such test, putting the holes twice as far apart cut those by 30%, and the line by 0.11 eV. The hole draws much of an electron from the slab, although its species has no bond to the surface. That state may be weak in a spectrum, whose main line would then lie higher.", "binding_energy_eV": {"r²SCAN": 287.79, "RPBE": 287.67, "PBEsol": 287.62}, "shifts": [{"from": "free NEt3's C bonded to 2 H, N and C", "eV": {"r²SCAN": 1.75, "RPBE": 1.52, "PBEsol": 1.55}, "initial-state_part_in_r²SCAN_eV": 3.19, "final-state_part_in_r²SCAN_eV": -1.44}], "in_r²SCAN": {"bader_charge_without_and_with_the_hole_e": [0.31, -0.78], "species'_gain_of_bader_electrons_with_the_hole": 0.53, "correction_for_the_hole's_images_already_included_eV": -0.02}}, {"line": "C 1s", "atom": "C3", "which_is": "C in C6H16N (which has no bond to the surface), bonded to 3 H and C", "atoms_like_it_with_itself": 3, "bond_lengths_ang": {"H": [1.09, 1.09, 1.09], "C": [1.51]}, "height_over_the_clean_face's_outermost_heavy_atom_ang": 3.9, "doubt": "With a hole in every cell the work function is under 2 eV, so the species probably draws too many electrons. In one such test, putting the holes twice as far apart cut those by 30%, and the line by 0.11 eV. The hole draws much of an electron from the slab, although its species has no bond to the surface. That state may be weak in a spectrum, whose main line would then lie higher.", "binding_energy_eV": {"r²SCAN": 286.31, "RPBE": 286.21, "PBEsol": 286.15}, "shifts": [{"from": "free NEt3's C bonded to 3 H and C", "eV": {"r²SCAN": 0.95, "RPBE": 0.72, "PBEsol": 0.78}, "initial-state_part_in_r²SCAN_eV": 2.47, "final-state_part_in_r²SCAN_eV": -1.52}], "in_r²SCAN": {"bader_charge_without_and_with_the_hole_e": [-0.01, -1.16], "species'_gain_of_bader_electrons_with_the_hole": 0.47, "range_of_the_like_atoms'_initial-state_shifts_from_this_one_eV": [-0.08, 0.0], "correction_for_the_hole's_images_already_included_eV": -0.04}}, {"line": "Ru 3d5/2", "atom": "Ru4", "which_is": "surface Ru bonded to 2 H and 9 Ru", "atoms_like_it_with_itself": 3, "bond_lengths_ang": {"H": [1.89, 1.9], "Ru": "2.58 to 2.72"}, "height_over_the_clean_face's_outermost_heavy_atom_ang": 0.0, "binding_energy_eV": {"r²SCAN": 279.71, "RPBE": 279.72, "PBEsol": 279.72}, "shifts": [{"from": "the substrate's own line", "eV": {"r²SCAN": -0.28, "RPBE": -0.27, "PBEsol": -0.28}, "initial-state_part_in_r²SCAN_eV": -0.22, "final-state_part_in_r²SCAN_eV": -0.06}], "in_r²SCAN": {"bader_charge_without_and_with_the_hole_e": [0.09, -0.21], "correction_for_the_hole's_images_already_included_eV": 0.0}}], "agreement_of_the_functionals": {"shifts_whose_sign_they_agree_on": 4, "shifts_whose_sign_they_disagree_on": 0, "their_mean_span": "0.17 eV, or 10% of the shifts' mean size"}, "clean_face's_top_atoms'_binding_energies_in_r²SCAN_eV": ["Ru bonded to 3 H and 9 Ru, 0.0 Å deep: 279.77", "Ru bonded to 12 Ru, 2.1 Å deep: 280.10"], "structure": {"about": "In Å, with z along the outward normal. The atoms with lines are numbered, and the rest of the species and the slab's nearest atoms follow.", "cell_ang": [[10.788, 0.0, 0.0], [-5.394, 9.343, 0.0], [0.0, 0.0, 22.0]], "atoms": ["N1 0.00 0.00 0.00", "C2 0.47 -1.36 0.45", "C3 -1.82 1.75 0.30", "Ru4 2.41 -0.31 -3.59", "H -0.04 -0.03 -1.05", "C -0.58 -2.44 0.33", "C -1.39 0.31 0.49", "C 0.98 1.09 0.37", "C 2.42 0.74 0.09", "H -1.37 -2.35 1.07", "H -0.09 -3.41 0.48", "H -1.02 -2.47 -0.66", "H 0.81 -1.24 1.48", "H 1.33 -1.60 -0.17", "H -1.42 0.01 1.54", "H -2.05 -0.35 -0.08", "H -1.31 2.43 0.98", "H -2.89 1.81 0.50", "H -1.67 2.09 -0.72", "H 0.80 1.30 1.42", "H 0.68 1.96 -0.22", "H 3.02 1.65 0.23", "H 2.57 0.43 -0.94", "H 2.82 -0.03 0.76", "H 3.76 -1.10 -2.52", "H 1.05 -1.10 -2.53", "H -0.26 1.20 -2.54", "H -0.28 -3.46 -2.54", "H -1.63 3.56 -2.52", "H -1.62 -1.10 -2.53", "H -3.00 1.21 -2.52", "Ru -0.27 -0.33 -3.54", "Ru 3.76 0.44 -5.66", "Ru 1.06 0.44 -5.67", "Ru 2.41 -1.89 -5.66", "Ru 3.74 1.99 -3.58", "Ru 1.08 2.00 -3.59", "Ru 5.09 -0.33 -3.55", "Ru 3.76 -2.68 -3.55", "Ru 1.07 -2.68 -3.56", "H 1.08 3.53 -2.51", "Ru -1.64 2.01 -3.57", "H -2.98 -3.45 -2.52", "Ru -1.64 -2.68 -3.56", "H 5.09 1.21 -2.52", "H 2.41 -3.44 -2.50", "H 3.74 3.54 -2.52", "H 6.46 -1.11 -2.51"]}, "run_times": ["the ground state of a slab in VASP, in PBEsol and then RPBE and then r²SCAN (102 atoms): 1,778 s on 16 vCPUs (AMD EPYC).", "a core hole of a slab in VASP, in PBEsol and then RPBE and then r²SCAN, 4 runs (102 atoms): 1,912 to 2,733 s each on 16 vCPUs (AMD EPYC)."]}